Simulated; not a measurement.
{"formula": "C13H9BF2N2S", "space_group": "Cc", "property": "effective masses", "method": {"name": "r²SCAN+rVV10 without spin–orbit coupling or phonons, as the bare bands' conductivity masses, averaged over each edge's carriers at 300 K", "program": "The DFT code and BoltzTraP2 26.3.1"}, "notes": ["A carrier's mass is the harmonic mean over directions.", "The distance to the next band is the least at one k-point, among the states within 0.1 eV of the edge.", "Values are capped at 50 mₑ. A heavier mass is only rough, and the interpolation's noise can make it far too light.", "Coordinates of k are in the reciprocal axes of the conventional cell."], "caution": "The crystal's structure or ground state is in some doubt; see the notes after the results.", "values": {"electron_mass_mₑ": 4.1, "electron_masses_by_direction_mₑ": {"along b": 3.1, "at 6° from c": 3.2, "at 6° from the normal to the bc plane": 10}, "electron_density_of_states_mass_mₑ": 4.8, "effective_density_of_conduction_states_at_300_K_per_cm3": 2.6e+20, "conduction_bottom_at": "near k = (0, 0.57, 0)", "distance_to_the_next_conduction_band_eV": 0.18, "hole_mass_mₑ": 9.1, "hole_masses_by_direction_mₑ": {"along b": 4.2, "along c": 13, "normal to the bc plane": "over 50"}, "hole_density_of_states_mass_mₑ": 9.6, "effective_density_of_valence_states_at_300_K_per_cm3": 7.5e+20, "valence_top_at": "zone-boundary point k = (0.5, 0.5, 0)", "distance_to_the_next_valence_band_eV": 0.0}, "structure": {"cell": {"a": 16.335, "b": 10.049, "c": 7.445, "beta": 110.05}, "sites": [["C", "4a", 0, 0.0235, 0], ["C", "4a", 0.0471, 0.1331, 0.0813], ["C", "4a", 0.13, 0.432, 0.5326], ["C", "4a", 0.1443, 0.4313, 0.0237], ["C", "4a", 0.2274, 0.4057, 0.1511], ["C", "4a", 0.2622, 0.4719, 0.7374], ["C", "4a", 0.3309, 0.0931, 0.9548], ["C", "4a", 0.3433, 0.4393, 0.8741], ["C", "4a", 0.361, 0.3065, 0.9354], ["C", "4a", 0.3891, 0.333, 0.5062], ["C", "4a", 0.4117, 0.117, 0.0972], ["C", "4a", 0.4084, 0.4585, 0.456], ["C", "4a", 0.4308, 0.2509, 0.0861], ["H", "4a", 0.0294, 0.0656, 0.4681], ["H", "4a", 0.0737, 0.3732, 0.4549], ["H", "4a", 0.1167, 0.1469, 0.1273], ["H", "4a", 0.1004, 0.361, 0.9296], ["H", "4a", 0.2608, 0.3113, 0.1765], ["H", "4a", 0.2928, 0.0028, 0.9215], ["H", "4a", 0.3263, 0.2931, 0.4958], ["H", "4a", 0.4501, 0.0447, 0.1982], ["H", "4a", 0.487, 0.3042, 0.1774], ["B", "4a", 0.2122, 0.2232, 0.6964], ["N", "4a", 0.2002, 0.3742, 0.6595], ["N", "4a", 0.3008, 0.2062, 0.858], ["S", "4a", 0.4806, 0.2413, 0.6065], ["F", "4a", 0.1455, 0.1712, 0.7512], ["F", "4a", 0.2128, 0.1591, 0.5294]], "relaxed_in": "r²SCAN+rVV10", "starting_structure": "a measured one from the Crystallography Open Database"}, "ground_state": {"method": "r²SCAN+rVV10", "program": "dft", "energy_above_hull_meV_per_atom": 220, "magnetic_order": "none"}, "notes_on_the_results": {"notes": ["The valence band comes within 0.02 eV of its top at a point near k = (0, 0.57, 0) too.", "Holes, whose edge lies at the zone-boundary point k = (0.5, 0.5, 0): 4.16 mₑ along b, 13.0 along c and 84 normal to the bc plane, with a harmonic mean of 9.12. Their band comes within 0.02 eV of that edge at a point near k = (0, 0.57, 0), where the gap counts as direct. Their density-of-states mass, with all bands and valleys, is 9.65 mₑ. At the edge's own wavevector, the next band lies 0.24 eV lower. Among the states within 0.1 eV of the edge, that vertical distance falls to zero.", "The remaining notes are on the crystal's structure and ground state.", "Its volume ends 6% smaller than in the measured structure from which it began. The calculation leaves out thermal and zero-point expansion.", "In our tests on crystals of molecules, so narrow a gap in r²SCAN+rVV10 was typically 25 to 40% narrower than HSE06's, which may itself be too narrow."], "on_the_method": {"known_error": "We have no test on crystals of molecules or on bands as narrow as its electrons' and holes', whose masses depend strongly on the functional, and whose real carriers often hop as small polarons."}}, "run_times": {"this_property": ["r²SCAN+rVV10 single point with band energies, 6 runs (56 atoms, 24 k-points): from 11 s (bands at 2 k-points) to 1.9 min (bands at 320 k-points) on 16 vCPUs, summing to 6.8 min.", "BoltzTraP2, band interpolation and Boltzmann transport (56 atoms, 6 bands, 366 irreducible k-points): 3 s on 4 vCPUs (AMD EPYC).", "Together these used 1.8 vCPU-hours."]}}